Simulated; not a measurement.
{"formula": "CsLiHgTe2", "space_group": "I-4m2", "property": "refractive index and optical absorption", "method": {"name": "r²SCAN+rVV10 by independent particles, moved to HSE06's gap, without excitons, local fields, phonons or spin–orbit coupling", "program": "dft", "known_error": "In our tests on 54 crystals with direct gaps over 1.2 eV, it missed the refractive index measured below the gap by 3% on average, while Abbe numbers were about a quarter too high, and absorption near the edge was often only half the measured."}, "notes": ["The onsets share the error of HSE06's gap. In our tests on 150 semiconductors to which it gave 1 to 4 eV, HSE06 missed the measured gap by 0.3 eV on average, and was up to about 1 eV too narrow in ionic ones.", "The remaining notes are on the crystal's structure and ground state.", "Without spin–orbit coupling, a narrow gap in r²SCAN+rVV10 of a compound of Sb, Te, Hg or Tl can be too wide as well as too narrow.", "With spin–orbit coupling a gap in r²SCAN+rVV10 is usually too narrow, so it needn't be nearer the real one than the gap without."], "caution": "Some of these results are doubtful; see the notes after them.", "values": {"refractive_index_at_long_wavelengths": 2.62, "electronic_permittivity": 6.84, "refractive_index_at_589_nm": 3.02, "refractive_index_at_589_nm_by_polarisation": {"across c": 3.07, "along c": 2.92}, "birefringence_at_long_wavelengths": 0.015, "birefringence_at_589_nm": 0.157, "abbe_number": null, "onset_of_direct_absorption_at_1_per_μm_eV": 1.56, "onset_above_band_gap_eV": 0.06, "onset_of_direct_absorption_at_10_per_μm_eV": 2.43, "direct_absorption_at_589_nm_per_μm": 5.5, "efficiency_of_an_ideal_solar_cell_0.5_μm_thick_by_direct_absorption_percent": 29.5}, "structure": {"cell": {"a": 4.621, "c": 15.528}, "sites": [["Cs", "2a", 0, 0, 0], ["Li", "2c", 0, 0.5, 0.25], ["Hg", "2d", 0, 0.5, 0.75], ["Te", "4e", 0, 0, 0.3593]], "relaxed_in": "r²SCAN+rVV10", "starting_structure": "a guess, made by putting other elements into another crystal's structure, and relaxing or resizing it with learned potentials"}, "ground_state": {"method": "r²SCAN+rVV10", "program": "dft", "energy_above_hull_meV_per_atom": 0, "magnetic_order": "none"}, "notes_on_the_results": {"notes": ["Every transition is moved up by 0.38 eV, which makes the least direct gap 1.50 eV, as in HSE06. That is also its band gap.", "The transition across r²SCAN+rVV10's least direct gap, at Γ, is allowed: its Kane energy 2|p|²/m is 2.57 eV, as a mean over polarisations (0.00 across c and 7.7 along c). Another strong transition lies only 0.06 eV higher, and isn't counted.", "The polarisations' onsets lie close together: their spread, from where one reaches 1 per μm to where all do, is 0.08 eV.", "Up to 9 eV, the mean ε₂, smoothed by 0.1 eV, has peaks of 5.3 at 2.6 eV, 6.4 at 3.5 eV and 9.9 at 5.2 eV.", "Light of 589 nm lies above the direct gap, so the index there is the real part of a complex one, which we haven't tested and which can change fast with the wavelength. The mean index rises by 0.4056 from 656 to 486 nm, for an Abbe number of 5.0, which doesn't count, since the crystal absorbs at or near those wavelengths.", "Sunlight (AM1.5G) offers 29.0 mA/cm² above the band gap of 1.50 eV, of which a film 500 nm thick on a mirror, with no reflection at its front, absorbs 26.7. With only the radiative loss of a perfect absorber with that gap, a film's efficiency would be 29.5%.", "Spin–orbit coupling, which is left out, narrows the least direct gap by 0.26 eV, and may move the onsets by as much. The absorption at 589 nm could then be much stronger.", "The remaining notes are on the crystal's structure and ground state.", "Learned potentials relaxed some other structures of this formula and put them higher, and DFT didn't calculate them, so one may still be lower."]}, "run_times": {"this_property": ["HSE06 single point with band energies (5 atoms, 147 k-points, bands at 2 k-points): 29 s on 16 vCPUs (Intel Xeon).", "r²SCAN+rVV10 single point with independent-particle optics (5 atoms, 100 k-points, 50-point k-mesh for the optics, 62 bands, k·p interpolation between the k-points): 41 s on 4 vCPUs (Intel Xeon).", "r²SCAN+rVV10 single point with independent-particle optics (5 atoms, 100 k-points, 1 k-point for the optics, 9 empty bands): 25 s on 4 vCPUs (Intel Xeon).", "Together these used 12 vCPU-minutes."]}}